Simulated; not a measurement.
{"formula": "Bi2CoTiO6", "space_group": "Pm", "property": "Bader charges", "method": {"name": "r²SCAN+U (U = 2.3 eV on Co and 1.4 eV on Ti), with Bader's analysis of the density", "program": "our DFT code", "known_error": "In our tests on over 100 crystals, our DFT code's and VASP's mean charges of an element differed by 0.01 e in the median, and by about 0.3 e at most, in perchlorates, where our DFT code's match a calculation with all the electrons."}, "notes": ["Sites are numbered by element in the order of the structure's list, and are given only where an element's atoms differ by 0.05 e or more.", "A Bader charge is not an oxidation state: in a salt it's usually smaller, and in an alloy it also counts how the atoms share the space.", "Our own script averages the atoms' charges, and gives any maximum of the density on a bond between two like atoms of a non-metal or metalloid to those atoms.", "The values leave out spin–orbit coupling.", "The remaining notes are on the crystal's structure and ground state.", "In our tests on oxides, the gap in r²SCAN with a U missed measured ones by 0.5 eV on average, and was about as often too wide as too narrow.", "With spin–orbit coupling a gap in r²SCAN+U is usually too narrow, so it needn't be nearer the real one than the gap without.", "r²SCAN+U can choose the wrong magnetic order, or give one to a crystal that really has none."], "values": {"mean_charges_e": {"Bi": 1.93, "Co": 1.4, "Ti": 2.3, "O": -1.26}, "charges_of_unlike_sites_e": {"O1": -1.28, "O2": -1.22, "O3": -1.26, "O4": -1.27}, "mean_basin_volumes_Å3": {"Bi": 19.7, "Co": 10.2, "Ti": 7.5, "O": 13.6}}, "structure": {"cell": {"a": 4.775, "b": 5.379, "c": 5.398, "beta": 91.08}, "sites": [["Bi", "1a", 0, 0, 0], ["Bi", "1b", 0.0402, 0.5, 0.546], ["Co", "1a", 0.4485, 0, 0.5591], ["Ti", "1b", 0.4376, 0.5, 0.0765], ["O", "1a", 0.8472, 0, 0.6255], ["O", "1b", 0.8069, 0.5, 0.0736], ["O", "2c", 0.2995, 0.258, 0.8271], ["O", "2c", 0.3113, 0.2625, 0.3163]], "relaxed_in": "r²SCAN+U (U = 2.3 eV on Co and 1.4 eV on Ti)", "starting_structure": "a calculated one from the Alexandria database"}, "ground_state": {"method": "r²SCAN+U", "program": "our DFT code", "energy_above_hull_meV_per_atom": 45, "magnetic_order": "antiferromagnetic"}, "run_times": {"this_property": ["Our DFT code, r²SCAN+U single point with Bader charges (20 atoms, 144 k-points, spin-polarised): 29 s on 16 vCPUs (AMD EPYC)."]}}